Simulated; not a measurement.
{"property": "migration barrier, by several methods", "host": "HfO2", "host_structure": "monoclinic", "defect": "interstitial Mo", "charge": 2, "unpaired_electrons": 2, "definition": "The highest point of the lowest path that was found on which the guest can travel without end in at least one direction, counted from the defect's lowest form (a form is a relaxed local minimum), at a fixed charge and spin. As for diffusion in equilibrium, the path needn't pass through that form, though a guest that starts there has to get out of it first. The guest may take a host atom's site while that atom stays beside it (within 3.3 Å for the lowest form, unless the path has a lower one, and about 4.7 Å on the way, or 0.3 Å more in the larger cell). It leaves out the energy to form the defect, and any trapping at others. That path is r²SCAN's, for travel along [1 0 1]. A rough first look in r²SCAN tried the charges +6, +5, +4, +3 and +2. This one was taken as the lowest of those over part of the gap. It needn't be the stable one at a given Fermi level.", "in_every_method": "The structures are r²SCAN's, in fixed supercells on the host's r²SCAN lattice, and the other methods' values are at those. A method shares the doubts of those that it builds on. There is no zero-point, thermal or spin–orbit term, and the two functionals have no added dispersion term. The number of unpaired electrons is held. A charged cell has a uniform background, and no correction, which would nearly cancel in a barrier.", "check_against_measurements": "The only measured barriers of interstitials in oxides were of H, Li and He in TiO₂, SnO₂ and In₂O₃. The methods agreed far better with each other than with those. The search can miss a lower form or path, which no later method would mend, and a measured barrier can include trapping or be along a harder direction.", "methods": [{"method": "r²SCAN", "program": "dft", "how": "Plane-wave PAW DFT, on the host's r²SCAN lattice, with the supercell fixed and all atoms free. Forms were relaxed from many starts and joined by climbing-image elastic bands, in r²SCAN at 420 eV, in 96 sites with one mean-value k-point. The search then went on from its low forms and hops in 240 sites with the Γ point. In all it took 330 relaxations and 220 bands in r²SCAN. r²SCAN's barrier is from single points on the deciding structures, at 520 eV with one mean-value k-point. Those runs were made earlier, and aren't among the times below.", "known_error": "It missed 5 measured barriers in oxides by 0.42 eV on average (at worst 1.16 too low).", "barrier_eV": 2.84}, {"method": "HSE06", "program": "dft", "how": "r²SCAN's value, plus the change from r²SCAN to HSE06 in self-consistent single points, in 96 sites at 520 eV with one mean-value k-point.", "known_error": "It missed 5 measured barriers in oxides by 0.44 eV on average (at worst 1.17 too low).", "barrier_eV": 2.81}, {"method": "RPA+ on r²SCAN's orbitals", "program": "dft", "how": "r²SCAN's value, plus the change from r²SCAN to exact exchange with random-phase correlation and a local short-range correction, evaluated once on r²SCAN's orbitals. That is for the whole cell of 96 sites at 500 eV, without the cores' correlation, at the one k-point (½, ½, 0).", "known_error": "It missed 5 measured barriers in oxides by 0.47 eV on average (at worst 1.16 too low). Another k-point moved its change by up to 0.24 eV in a test with a small gap, and by 0.03 or less in four others.", "barrier_eV": 2.99, "each_run_with_its_scf": ["58.9 minutes on 60 vCPUs, with 57 GiB", "89.7 minutes on 60 vCPUs, with 57 GiB"]}, {"method": "RPA+ on HSE06's orbitals", "program": "dft", "how": "HSE06's value, plus the change from HSE06 to exact exchange with random-phase correlation and a local short-range correction, evaluated once on HSE06's orbitals. That is for the whole cell of 96 sites at 500 eV, without the cores' correlation, at the one k-point (½, ½, 0).", "known_error": "It missed 5 measured barriers in oxides by 0.47 eV on average (at worst 1.16 too low). Other k-points moved its change by up to 0.05 eV in five hops in Si and Ge.", "barrier_eV": 3.02, "each_run_with_its_scf": ["149.2 minutes on 60 vCPUs, with 77 GiB", "105.4 minutes on 60 vCPUs, with 77 GiB"]}, {"method": "CCSD(T) embedded in RPA+", "program": "dft", "how": "The value in RPA+ on HSE06's orbitals, plus the change when coupled cluster with singles, doubles and perturbative triples replaces it for a region around the defect, in the same cell and at the same k-point. It keeps about 8 to 11 virtual natural orbitals for each occupied one, with an MP2 correction for more. The rest of the crystal stays in RPA+.", "known_error": "It missed 5 measured barriers in oxides by 0.46 eV on average (at worst 1.13 too low). A larger region or more virtual orbitals moved it by up to 0.03 eV in five simple closed-shell hops.", "why_null": "It wasn't run, since a region of whole shells, with all the nearest neighbours of the atoms that change, would have over about 33 occupied orbitals, the limit that was set for these machines' memory.", "barrier_eV": null}], "structures": {"about": "r²SCAN's places in the smaller cell, in Å, of the atoms near the change, at the minimum and then at the saddle, where like atoms are paired by nearness. The saddle needn't lie beside the minimum, so the arrows needn't show a single hop, and an atom's periodic image may be nearer to the guest than the place that is shown.", "unit_cell_ang": [[5.114, 0.0, 0.0], [0.0, 5.182, 0.0], [-0.871, 0.0, 5.223]], "supercell_ang": [[-1.741, 0.0, 10.446], [9.357, 0.0, 5.223], [-0.871, 10.363, 5.223]], "atoms": ["Mo 0.00 0.00 0.00 → 0.78 -0.33 1.68", "O 0.36 -1.75 -4.38 → 0.70 -1.27 -4.79", "Hf 0.81 0.21 3.73 → 0.35 0.01 4.42", "O -0.36 1.75 4.38 → -0.47 1.77 4.49", "O 0.02 0.90 1.84 → -0.38 1.24 1.64", "O -0.98 -0.85 3.50 → -0.82 -0.92 3.09", "O 1.85 -1.33 2.51 → 2.03 -1.64 2.52", "O 1.44 -1.26 5.11 → 1.59 -1.34 5.25", "Hf -0.80 -0.21 -3.73 → -0.79 -0.16 -3.69", "O -0.02 -0.90 -1.84 → 0.02 -0.97 -1.93", "O -0.57 -1.79 0.91 → -0.48 -1.65 0.73", "Hf 2.10 -2.82 -4.15 → 2.15 -2.82 -4.09", "O 0.57 1.79 -0.91 → 0.47 1.76 -0.86", "Hf -0.39 -2.42 -6.26 → -0.38 -2.40 -6.36", "O 2.37 1.35 2.69 → 2.11 1.18 2.68", "O 1.97 1.24 5.28 → 1.85 1.24 5.45", "O 2.09 -1.16 -0.09 → 2.18 -1.16 0.06", "O -2.09 1.16 0.09 → -2.44 1.31 0.03", "O -1.97 -1.25 -5.29 → -1.84 -1.26 -5.30", "O 1.35 -3.46 -6.03 → 1.34 -3.45 -5.98", "Hf -1.88 -0.25 1.74 → -1.94 -0.14 1.44", "Hf 1.88 0.25 -1.74 → 1.67 0.26 -1.51", "O 0.98 0.85 -3.50 → 0.93 0.94 -3.40", "Hf 3.43 -0.18 1.53 → 3.53 -0.21 1.58", "Hf 1.24 -2.84 1.12 → 1.26 -3.01 1.07", "O 0.93 -4.33 -3.43 → 0.84 -4.16 -3.38", "Hf 1.30 2.47 1.09 → 1.20 2.45 1.03", "O -1.48 -3.93 -5.10 → -1.42 -3.86 -5.14", "O 2.79 -1.34 -2.76 → 2.75 -1.34 -2.64", "Hf -1.30 -2.48 -1.09 → -1.23 -2.38 -1.13", "O 2.85 1.28 0.06 → 2.83 1.31 0.13", "O -2.85 -1.28 -0.06 → -2.83 -1.26 -0.14", "Hf 0.39 2.42 6.26 → 0.34 2.47 6.39", "O -2.37 -1.35 -2.70 → -2.36 -1.31 -2.74", "Hf -1.24 2.84 -1.12 → -1.25 2.86 -1.11"]}, "run_times": ["r²SCAN single point, in the DFT code, 2 runs (97 atoms): 33 s each on 16 vCPUs (AMD EPYC).", "HSE06 single point, in the DFT code, 2 runs (97 atoms): 211 to 218 s each on 16 vCPUs (AMD EPYC).", "RPA+ single point on r²SCAN's orbitals, in the DFT code, 2 runs (97 atoms): 3,534 to 5,384 s each on 60 vCPUs (AMD EPYC, Intel Xeon).", "RPA+ single point on HSE06's orbitals, in the DFT code, 2 runs (97 atoms): 6,326 to 8,954 s each on 60 vCPUs (AMD EPYC, Intel Xeon)."]}